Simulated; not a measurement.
{"formula": "SrCoO3", "space_group": "Pna2_1", "property": "refractive index and optical absorption", "method": {"name": "r²SCAN+U by independent particles, moved to HSE06's gap, without excitons, local fields, phonons or spin–orbit coupling", "program": "dft", "known_error": "We have no test on magnets, and in our tests on 54 other crystals with direct gaps over 1.2 eV, it missed the refractive index measured below the gap by 3% on average."}, "notes": ["In a magnet one shift for all transitions is crude, and those within an ion's own shell, which colour many such crystals, are missing.", "The onsets share the error of HSE06's gap. In our tests on 44 magnetic insulators of 3d metals, HSE06 missed the measured gap, mostly an edge of absorption, by 0.7 eV on average, and was usually too wide.", "The remaining notes are on the crystal's structure and ground state.", "In our tests on oxides, the gap in r²SCAN with a U missed measured ones by 0.5 eV on average, and was about as often too wide as too narrow.", "r²SCAN+U can choose the wrong magnetic order, or give one to a crystal that really has none.", "With a U, an order of the d orbitals can distort a crystal far more than it really does."], "caution": "The crystal's structure or ground state is in some doubt; see the notes after the results.", "structure": {"cell": {"a": 4.849, "b": 9.239, "c": 5.43}, "sites": [["Sr", "4a", 0.2473, 0.085, 0], ["Co", "4a", 0.098, 0.7496, 0.0015], ["O", "4a", 0.1399, 0.3273, 0.2744], ["O", "4a", 0.1477, 0.0957, 0.5021], ["O", "4a", 0.159, 0.3273, 0.7287]], "relaxed_in": "r²SCAN+U (U = 2.3 eV on Co)", "starting_structure": "a guess, made by putting other elements into another crystal's structure, and relaxing or resizing it with learned potentials"}, "values": {"refractive_index_at_long_wavelengths": 2.33, "electronic_permittivity": 5.42, "refractive_index_at_589_nm": 2.5, "refractive_index_at_589_nm_by_polarisation": {"along a": 2.75, "along b": 2.37, "along c": 2.36}, "birefringence_at_long_wavelengths": 0.315, "birefringence_at_589_nm": 0.394, "abbe_number": 9.0, "onset_of_direct_absorption_at_1_per_μm_eV": 3.09, "onset_above_band_gap_eV": 0.17, "onset_of_direct_absorption_at_10_per_μm_eV": 3.14, "direct_absorption_at_589_nm_per_μm": 0, "efficiency_of_an_ideal_solar_cell_0.5_μm_thick_by_direct_absorption_percent": 3.5}, "ground_state": {"method": "r²SCAN+U", "program": "dft", "energy_above_hull_meV_per_atom": 1, "magnetic_order": "antiferromagnetic", "kind_of_order_is_decided_in_this_method": false}, "notes_on_the_results": {"notes": ["Every transition is moved up by 1.21 eV, which makes the least direct gap 2.95 eV, as in HSE06. The band gap in HSE06 is 2.91 eV, and without phonons nothing is absorbed between the two.", "The transition across r²SCAN+U's least direct gap, at Γ, is forbidden or nearly so: its Kane energy 2|p|²/m is under 0.01 eV. No transition at that point up to 3.0 eV higher has a mean Kane energy of 1 eV.", "The polarisations' onsets lie close together: their spread, from where one reaches 1 per μm to where all do, is 0.05 eV.", "Up to 10 eV, the mean ε₂, smoothed, has peaks of 3.2 at 3.4 eV, 8.7 at 4.3 eV and 2.3 at 9.4 eV.", "Sunlight (AM1.5G) offers 2.4 mA/cm² above the band gap of 2.91 eV, of which a film 500 nm thick on a mirror, with no reflection at its front, absorbs 1.5. With only the radiative loss of a perfect absorber with that gap, a film's efficiency would be 3.5%.", "The remaining notes are on the crystal's structure and ground state.", "The crystal's structure is within 0.1 Å of space group Pnma.", "The crystal's relaxation began in space group Pnma with 20 atoms in the primitive cell, and didn't keep that symmetry.", "The pattern of the opposed spins is in doubt, since the order that was lowest in rougher runs seems to lack a change of structure by which the ground state gained."]}, "run_times": {"this_property": ["HSE06 single point with band energies (20 atoms, 36 k-points, bands at 8 k-points, spin-polarised): 3.9 min on 16 vCPUs (AMD EPYC).", "r²SCAN+U single point with independent-particle optics, 2 runs (20 atoms, 150 k-points, spin-polarised): 4.2 min (1 k-point for the optics, 68 empty bands) and 38 min (95 empty bands) on 16 vCPUs (AMD EPYC).", "Together these used 12 vCPU-hours."]}}